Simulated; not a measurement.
{"formula": "HgFeBr4", "space_group": "P-42c", "property": "magnetic ground state among collinear orders", "method": {"name": "r²SCAN+U+rVV10 (U = 2.5 eV on Fe)", "program": "dft", "known_error": "On oxides and halides with a U in our tests, it told rightly whether a magnet has a net moment or is an antiferromagnet in 158 of 184, missed measured ordered moments by 0.3 μB on average, and gave an order to 10 of 11 that really have none. Its competing phases and elements may have used any of our builds. Put on one zero, their energies agreed within 0.13 meV per atom in nine of ten, but about one magnetic run in fifty ended in another state."}, "notes": ["The moments are spins alone, and a site's is that within a sphere whose radius is about 0.4 of its atom's shortest bond.", "The values with spin–orbit coupling rest on a further run, with no atom moved and the spins started along c. All the others leave it out.", "In our tests on five chlorides and bromides, the gap in r²SCAN with a U was up to 1.5 eV too narrow."], "caution": "Some of these results are doubtful; see the notes after them.", "structure": {"cell": {"a": 5.709, "c": 11.605}, "sites": [["Hg", "2e", 0, 0, 0], ["Fe", "2b", 0.5, 0, 0.25], ["Br", "8n", 0.269, 0.2685, 0.6299]], "relaxed_in": "r²SCAN+U+rVV10 (U = 2.5 eV on Fe)", "starting_structure": "a calculated one from the Alexandria database"}, "values": {"magnetic_order": "antiferromagnetic", "kind_of_order_is_decided_in_this_method": false, "net_moment_μB_per_formula_unit": 0.0, "site_moments_μB": {"Fe": [3.56, -3.56], "Br": [0.03, -0.03]}, "with_spin_orbit": {"sizes_of_spin_moments_μB": {"Fe": 3.56}}, "without_it_on_the_same_k_points": {"sizes_of_spin_moments_μB": {"Fe": 3.56}}, "list_of_orders": [{"order": "spins opposed in half of the Fe–Fe pairs at 5.71 Å and half at 7.07 Å", "energy_meV_per_magnetic_atom": -0.9}, {"order": "spins opposed in all of the Fe–Fe pairs at 5.71 Å and half at 7.07 Å", "energy_meV_per_magnetic_atom": -0.4}, {"order": "the ground state's order (spins opposed in none of the Fe–Fe pairs at 5.71 Å and all at 7.07 Å)", "energy_meV_per_magnetic_atom": -0.2}, {"order": "spins opposed in none of the Fe–Fe pairs at 5.71 Å and half at 7.07 Å", "energy_meV_per_magnetic_atom": -0.1}, {"order": "parallel spins", "energy_meV_per_magnetic_atom": 0}]}, "ground_state": {"method": "r²SCAN+U+rVV10", "program": "dft", "energy_above_hull_meV_per_atom": 67}, "notes_on_the_results": {"notes": ["By their coarse meshes of k-points, the list's energies can be several meV off.", "The lowest orders that were compared lie within 1 meV per magnetic atom of each other, so in this method the crystal would order only below about 10 K, if at all, unless other pairs of spins couple more strongly.", "The magnetic order is undecided, since the lowest states are too close to rank with confidence. One of them has a net moment of 4.0 μB per formula unit, and the values are for another. Spins are parallel out to 5.71 Å, and opposed in all of the Fe–Fe pairs at 7.07 Å and in none at 8.07 Å. The spins form alternating (001) layers, 5.8 Å apart.", "No state is clearly lower than this one, of those found from 11 collinear starts. The list's distances and energies, per Fe, are from rougher runs with fewer k-points, on the structure relaxed from parallel spins. With the full k-points, and relaxed only where that promised a gain, this state lies 0.1 meV per Fe below parallel spins. Relaxing this order promised next to no gain, so its structure is the one to which the parallel start relaxed. In the rougher runs, an opposed order at −0.9 meV per Fe has a gap in r²SCAN+U+rVV10 that is 0.20 eV wider than parallel spins'. The list leaves out the state without moments, which lies at +4037.", "The electrons with a U may settle in several states, and this is the lowest that a search found in this cell."]}}